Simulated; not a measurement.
{"formula": "In8GaBi2", "space_group": "C2/m", "property": "optical response and colour of a metal", "method": {"name": "r²SCAN", "program": "dft", "known_error": "In our tests on 21 metals, its reflectance near 633 nm missed the measured one by 4 percentage points in the median, but by 19 to 28 in copper, TiN and AuAl₂, and in an earlier test by 38 in VN."}, "notes": ["The spectrum is that of independent particles, without local fields or spin–orbit coupling. The free electrons' damping isn't calculated, but taken as 0.1 eV. The transitions between bands are smeared by 0.1 eV, and their lifetimes, which would smooth peaks and dips, are left out.", "A reflectance is a flat surface's at normal incidence, and the colour is that of its mirror reflection in daylight. They and ε are means over polarisations. The film is free-standing and has that mean ε, and the sunlight is AM1.5G. The sphere is far smaller than the wavelength, and a value for a range is a mean over photon energy.", "The lowest plasmon is taken as the first energy at which ε₁ rises through zero with an ε₂ under 2, or under 5 if that zero is sharp. The strongest peak of energy loss can lie far higher. Over 8 eV ε₁ often grazes zero, so the plasmon can be many eV wide, and another zero could have counted. Its energy hasn't been tested against measurement."], "structure": {"cell": {"a": 13.269, "b": 6.768, "c": 6.916, "beta": 95.42}, "sites": [["In", "4i", 0.2406, 0, 1.0076], ["In", "4i", 0.3594, 0, 0.6504], ["In", "8j", 0.0757, 0.2758, 0.7498], ["Ga", "2a", 0, 0, 0], ["Bi", "4i", 0.142, 0, 0.4094]], "relaxed_in": "r²SCAN", "starting_structure": "a calculated one from the Alexandria database"}, "values": {"unscreened_plasma_energy_of_free_electrons_eV": 5.23, "least_unscreened_plasma_energy_over_polarisations_eV": 4.6, "polarisation_of_plasmon_and_onset": "in the direction in which the crystal conducts best", "lowest_plasmon_eV": 11.26, "interband_onset_eV": null, "reflectance_percent": {"450 nm": 79, "550 nm": 80, "633 nm": 80, "650 nm": 80}, "permittivity_at_633_nm": {"ε1": -29, "ε2": 26}, "interband_ε2": {"0.5 eV": 189, "0.75 eV": 112, "1 eV": 82, "1.25 eV": 58, "1.5 eV": 42, "2 eV": 25, "3 eV": 9.6, "5 eV": 2.1}, "plasmonic_quality_−ε1/ε2_at_633_nm": 1.1, "colour_CIELAB": {"L*": 92, "a*": 0, "b*": 0, "C*": 0}, "sunlight_absorbed_by_an_opaque_piece_percent": 19, "daylight_through_a_10_nm_film_percent": 14, "width_of_hyperbolic_range_eV": 0.0, "absorption_of_a_small_sphere_in_water_um2_per_um3": {"400 to 700 nm": 7.4, "700 to 1350 nm": 1.8}, "mean_interband_ε2_from_800_to_2500_nm": 88}, "ground_state": {"method": "r²SCAN", "program": "dft", "energy_above_hull_meV_per_atom": 89, "magnetic_order": "none"}, "notes_on_the_results": {"notes": ["The free electrons' plasma energy is 5.23 eV (5.7 at 27° from a, 5.3 along b and 4.6 at 21° from c). The plasmon is given for light polarised in the direction in which the crystal conducts best. With the transitions between bands, the lowest plasmon lies at 11.26 eV, where that polarisation's ε₁ rises through zero and ε₂, with the free electrons' part, is 0.28.", "For light polarised in the direction in which the crystal conducts best, the ε₂ of the transitions between bands is already over 1 at 0.3 eV, the lowest energy that is looked at, so no onset is given. A clear window, in which it stays under 1 just above the plasmon, is looked for only where the plasmon lies under 5 eV.", "At 633 nm, depending on the polarisation, the reflectance runs from 77 to 82%, a contrast of 5 points.", "The absorption of a small sphere of it in water has no strong, clear peak between 0.5 and 5 eV, but rises to 117 μm² per μm³ by 5 eV. The sphere's plasmon needs ε₁ near −3.5 and a small ε₂."]}, "run_times": {"this_property": ["r²SCAN single point with independent-particle optics (11 atoms, 243 k-points, 160 bands, k·p interpolation between the k-points): 2.1 min on 16 vCPUs (Intel Xeon)."]}}